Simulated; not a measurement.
{"formula": "Mg8Pd2Bi", "space_group": "C2/m", "property": "plasma frequency and Fermi velocity", "method": {"name": "r²SCAN", "program": "The DFT code and BoltzTraP2 26.3.1", "known_error": "In our tests on 28 metals, its plasma frequencies missed the measured ones by 13% in the median and were mostly too high, most of all in the magnets Fe and FeSn, at 1.7 and 2.6 times the measured."}, "notes": ["BoltzTraP2 interpolated the bands from 2119 irreducible k-points. The sums over the Fermi surface are at 300 K, without spin–orbit coupling. The plasma frequency is Drude's, unscreened. All electrons are taken to have one mean free path λ, which isn't calculated. Correlations that make electrons heavier are left out."], "values": {"plasma_frequency_eV": 4.7, "rms_fermi_velocity_1e5_m_per_s": 6.88, "resistivity_times_mean_free_path_1e-16_ohm_m2": 16.3, "lowest_plasma_frequency_eV": 4.23, "highest_plasma_frequency_eV": 5.17, "resistivity_times_mean_free_path_along_best_axis_1e-16_ohm_m2": 14.0, "resistivity_times_mean_free_path_along_worst_axis_1e-16_ohm_m2": 18.8}, "structure": {"cell": {"a": 16.217, "b": 4.384, "c": 6.993, "beta": 111.84}, "sites": [["Mg", "4i", 0.1027, 0, 0.478], ["Mg", "4i", 0.1815, 0, 0.9461], ["Mg", "4i", 0.3011, 0, 0.693], ["Mg", "4i", 0.4676, 0, 0.2624], ["Pd", "4i", 0.3157, 0, 0.3194], ["Bi", "2a", 0, 0, 0]], "relaxed_in": "r²SCAN", "starting_structure": "a calculated one from the Alexandria database"}, "ground_state": {"method": "r²SCAN", "program": "dft", "energy_above_hull_meV_per_atom": 42, "magnetic_order": "none"}, "notes_on_the_results": {"notes": ["The plasma frequency is 5.17 eV along b, 4.64 at 11° from the normal to the bc plane and 4.23 at 11° from c, with a root mean square of 4.70. On their own k-mesh, these sums have 0.37 states per eV and atom at the Fermi level.", "The resistivity times λ is 14.0 × 10⁻¹⁶ Ω m² along b, 16.7 at 20° from [101] and 18.8 at 23° from c, with a harmonic mean of 16.3.", "The remaining notes are on the crystal's structure and ground state.", "The crystal's relaxation began in space group Cm with 11 atoms in the primitive cell, and ended within 0.03 Å of the higher symmetry of space group C2/m."]}, "run_times": {"this_property": ["r²SCAN single point with band energies, 8 runs (11 atoms, 192 k-points): from 15 s (bands at 112 k-points) to 51 s (bands at 320 k-points) on 16 vCPUs, summing to 4.6 min.", "BoltzTraP2, band interpolation and Boltzmann transport, 4 runs (11 atoms, 5 bands): from 9 s (112 irreducible k-points) to 37 s (2,119 irreducible k-points) on 4 vCPUs (AMD EPYC), summing to 70 s.", "Together these used 78 vCPU-minutes."]}}